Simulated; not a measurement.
{"stack_from_the_bottom_up": "Si-terminated NiSi2(111) | one sheet of graphene | Si-terminated NiSi2(111)", "subject": "The electrical resistance and the adhesion of a thin crystalline layer between two conductors, as at the floor of a via in a chip's wiring.", "series": ["Conductors on both sides of one sheet of graphene (what changes is the conductor, and with it the match of the lattices)", "Liners between two crystals of Si-terminated NiSi2(111) (what changes is the liner, which is one sheet, a film of about 1 nm, or a few such films)"], "method": {"structure": "Plane-wave PAW r²SCAN+rVV10 in our DFT code, at 0 K, with a smooth cutoff centred on 480 eV and no spin–orbit coupling. The slab has 86 atoms and 37 Å², with vacuum beyond it and a dipole correction. Its crystals share one plane lattice, at which each bulk was relaxed along the normal. Each lead's outer planes keep that bulk's spacing, and the upper ones move as one block. The rest was relaxed with 22 k-points in the plane and 0.2 eV of Gaussian smearing, without spin.", "search": "The learned potentials PET-MAD-XS and PET-MAD proposed forms, in 405 relaxations and short anneals. Those varied each crystal's translation and twin, and the number of each lead's atoms at its face (by whole formula units), which come from or go to its bulk. 2 of 2 independent searches ended within 0.01 J/m² of PET-MAD's lowest. r²SCAN+rVV10 relaxed 3 forms, and the lowest that kept both leads' crystals whole is given. The faces, their terminations and orientation, and the repeat were chosen, and not searched. The interfaces were kept sharp, so mixing and reaction weren't tried.", "resistance": "Landauer transmission at zero bias between two semi-infinite perfect crystals, from plane-wave PAW DFT in our DFT code, in r²SCAN, PBEsol and LAK (the meta-GGA of Lebeda, Aschebrock and Kümmel), all on one structure. The junction's potential comes from a slab of 134 atoms, with about 15 Å or more of each crystal, k-points that span 38 Å or more, a Gaussian smearing of 0.1 eV and no search for lower electronic states. Each crystal's potential comes from a bulk run of its own. The plane waves fade out smoothly around 480 eV in r²SCAN, 390 eV in PBEsol and 570 eV in LAK. The conductance per area, G, is averaged over the electrons' energies at 300 K, with the atoms at rest, and is summed over 3,083 inequivalent k-points in r²SCAN, which the program refined. With G₁ and G₂ the perfect crystals' ballistic conductances, the specific resistance is 1/G − (1/G₁ + 1/G₂)/2, a formula that takes the arriving electrons' directions to be randomised. 1 fΩ m² is 10⁻¹⁵ Ω m².", "adhesion": "The work of adhesion parts two materials. A bare lead is left with a perfect, pure face, for which any atoms come from or go to its bulk, and a film stays on its other side. The stack has the same layers from both ends, so only its upper side was parted. Each half keeps the stack's plane lattice, and was shaken and relaxed by r²SCAN+rVV10, with no search for reconstructions. The energies are single points with 48 k-points and 0.15 eV of smearing, extrapolated to none, each with a search for lower electronic states, which tries other magnetic orders in r²SCAN+rVV10 only. rev-vdW-DF2 and vdW-DF-cx use r²SCAN+rVV10's structures, scaled evenly to their own mean volume of the two leads."}, "checks_and_errors": {"resistance": "This method missed its lab check. On sharp joins of 27 pairs of elemental metals, the main method differed from the resistances measured in cold, mostly sputtered multilayers by a factor of 1.8 on average, with 16 too high, and several off by over threefold. A magnet counted by a quarter of the sum of its two spins' resistances. Without the 4 pairs that mix most in those samples the mean factor was 1.6. Where two pairs' measurements differ by over 75%, it ordered them rightly 83% of the time. Through a layer of h-BN it was many orders of magnitude under the one measurement, whose transferred sheet may not have been in clean contact. We found no usable measurement for a conducting liner, a residue or a compound's join. As a second code, SIESTA with TBtrans repeated 88 of our smaller junctions in PBEsol, on the same structures and by the same formula. Of those, 53 had a liner or residue, and 81 were drawn at random. It gave no result on 2 more. It hadn't finished 2 more. Our DFT code's whole resistance differed from SIESTA's by a median 1.9%, and by at most 17%.", "adhesion": "Works of adhesion missed our lab check, on 12 similar pairs, nearly all with Cu. Clean cells at 0 K differed from the measurements, most of which were made hot, by 99% of their size on average (10 too high).", "our_tests_of_these_stacks": "In 12 stacks, longer leads with refined k-points moved the resistance by under 4%, but by 9% through graphene. In eight, denser k-points moved the work by under 1%. Relaxing 4 Å more of each lead moved the work by up to 3%, and the resistance by up to 4% in six joins and by 5, 9 and 21% through three crystalline films. In 11 such stacks drawn at random, a search of twice the effort from another seed found a form over 0.01 J/m² lower once, by 0.08 J/m². The match matters more: Mo(001) | TiN(001) | Mo(001) had about three times the resistance and twice the adhesion with Mo[100] along TiN[110], atom for atom, as with their cube axes aligned, at 8:9 cells. ", "limits": "The film has no vacancies or grain boundaries, and its atoms are at rest, so it lacks a real film's own resistivity, and its resistance needn't rise with its thickness. A real liner is often amorphous, off its formula or oxidised. A small repeat has no widely spaced misfit dislocations, and fixes the crystals' orientation and strain."}, "layers_in_r²SCAN+rVV10": {"lower NiSi2": {"crystal": "fluorite", "surface_cells": 3, "principal_strains_in_the_plane_percent": [-0.7, -0.7], "strain_along_the_normal_percent": 0.5}, "graphene": {"crystal": "graphene", "surface_cells": 7, "principal_strains_in_the_plane_percent": [0.7, 0.7], "height_from_its_lowest_atom_to_its_highest_A": 0.02, "mean_and_largest_distance_of_an_atom_from_its_crystal's_site_A": [0.01, 0.01], "least_angle_between_its_closest_rows_(zigzag_in_the_sheet)_and_those_of_the_crystal_below_deg": 11}, "upper NiSi2": {"crystal": "fluorite", "surface_cells": 3, "principal_strains_in_the_plane_percent": [-0.7, -0.7], "strain_along_the_normal_percent": 0.5, "least_angle_between_its_closest_rows_(zigzag_in_the_sheet)_and_those_of_the_crystal_below_deg": 11, "orientation": "the lower lead's"}, "atoms_added_to_the_lower_and_the_upper_lead's_perfect_face": [0, 0]}, "resistance": {"by_method": {"r²SCAN": {"specific_resistance_fOhm_m2": 230, "conductance_per_fOhm_m2": 0.00432, "perfect_crystal's_ballistic_conductance_per_fOhm_m2": 0.592, "percent_of_channels_reflected": 99.3, "program's_estimate_of_the_k_sum's_error_in_the_conductance_percent": 1.0}, "PBEsol": {"specific_resistance_fOhm_m2": 172, "conductance_per_fOhm_m2": 0.005769, "perfect_crystal's_ballistic_conductance_per_fOhm_m2": 0.629, "percent_of_channels_reflected": 99.1, "program's_estimate_of_the_k_sum's_error_in_the_conductance_percent": 1.0}, "LAK": {"specific_resistance_fOhm_m2": 298, "conductance_per_fOhm_m2": 0.003333, "perfect_crystal's_ballistic_conductance_per_fOhm_m2": 0.565, "percent_of_channels_reflected": 99.4, "program's_estimate_of_the_k_sum's_error_in_the_conductance_percent": 1.0}}, "range_across_methods_as_percent_of_their_mean": 54.2, "what_it_adds_to_a_via_of_10_by_10_nm_in_r²SCAN_ohm": 2300}, "adhesion": {"graphene | upper NiSi2": {"work_of_adhesion_J_m2": {"r²SCAN+rVV10": 0.38, "rev-vdW-DF2": 0.34, "vdW-DF-cx": 0.38}, "work_functions_of_the_parted_faces_in_r²SCAN+rVV10_eV": {"lower half": 4.09, "upper half": 4.62}}}, "other_low_forms": [{"r²SCAN+rVV10_energy_over_the_given_form_J_m2": 0.006, "r²SCAN_specific_resistance_fOhm_m2": 217, "doubts": ["Some of these results are doubtful; see the notes after them."], "notes_on_the_results": {"doubts": ["In r²SCAN: under 1% of the channels pass, so this is tunnelling, for which the method gives only trends and orders of magnitude."]}}], "with_copper_for_comparison": {"Cu(111) | one sheet of graphene | Cu(111)": {"specific_resistance_fOhm_m2": {"r²SCAN": 21.9, "PBEsol": 17.9, "LAK": 26.0}, "work_of_adhesion_J_m2": {"r²SCAN+rVV10": 0.52, "rev-vdW-DF2": 0.4, "vdW-DF-cx": 0.48}}}, "bonds_and_charges_in_r²SCAN+rVV10": {"lower NiSi2 | graphene": {"spacing_of_the_two_first_layers_A": 3.37, "their_ranges_of_heights_A": [0.0, 0.02], "pairs_of_the_two_materials": {"Si-C": {"shortest_A": 3.39}}, "atoms_at_the_interface": {"lower NiSi2": {"Si": {"atoms": 3, "mean_bader_charge_e": 0.41}}, "graphene": {"C": {"atoms": 14, "mean_bader_charge_e": 0.0}}}}, "graphene | upper NiSi2": {"spacing_of_the_two_first_layers_A": 3.37, "their_ranges_of_heights_A": [0.02, 0.0], "pairs_of_the_two_materials": {"C-Si": {"shortest_A": 3.41}}, "atoms_at_the_interface": {"graphene": {"C": {"atoms": 14, "mean_bader_charge_e": 0.0}}, "upper NiSi2": {"Si": {"atoms": 3, "mean_bader_charge_e": 0.41}}}}, "the leads' deeper relaxed planes": {"lower NiSi2": {"Si": {"atoms": 9, "mean_bader_charge_e": 0.56}, "Ni": {"atoms": 3, "mean_bader_charge_e": -1.07}}, "upper NiSi2": {"Si": {"atoms": 9, "mean_bader_charge_e": 0.56}, "Ni": {"atoms": 3, "mean_bader_charge_e": -1.08}}}, "net_bader_charge_e_per_nm2": {"lower NiSi2": 0.1, "graphene": -0.1, "upper NiSi2": 0.1}}, "notes": ["In r²SCAN, PBEsol and LAK: under 1% of the channels pass, so this is tunnelling, for which the method gives only trends and orders of magnitude."], "structure": {"about": "The relaxed slab. Its first 18 atoms and its next 18 are perfect crystal, which the lower and the upper lead continue.", "cell_A": [[6.5398, 0.0, 0.0], [-3.2699, 5.6636, 0.0], [0.0, 0.0, 43.0]], "atoms_A": [["Si", -1.09, 1.888, 11.197], ["Si", 2.18, 0.0, 11.197], ["Si", 2.18, 3.776, 11.197], ["Ni", 4.36, 0.0, 10.408], ["Ni", -2.18, 3.776, 10.408], ["Ni", 1.09, 1.888, 10.408], ["Si", 0.0, 0.0, 9.619], ["Si", 0.0, 3.776, 9.619], ["Si", 3.27, 1.888, 9.619], ["Si", -2.18, 3.776, 8.078], ["Si", 1.09, 1.888, 8.078], ["Si", 4.36, 0.0, 8.078], ["Ni", 3.27, 1.888, 7.289], ["Ni", 0.0, 0.0, 7.289], ["Ni", 0.0, 3.776, 7.289], ["Si", -1.09, 1.888, 6.5], ["Si", 2.18, 0.0, 6.5], ["Si", 2.18, 3.776, 6.5], ["Si", 3.133, 1.552, 30.163], ["Si", 3.133, 5.328, 30.163], ["Si", -0.137, 3.44, 30.163], ["Ni", 0.953, 1.552, 30.952], ["Ni", 0.953, 5.328, 30.952], ["Ni", 4.222, 3.44, 30.952], ["Si", 2.043, 3.44, 31.74], ["Si", 5.312, 1.552, 31.74], ["Si", -1.227, 5.328, 31.74], ["Si", 0.953, 5.328, 33.282], ["Si", 4.222, 3.44, 33.282], ["Si", 0.953, 1.552, 33.282], ["Ni", -1.227, 5.328, 34.071], ["Ni", 2.043, 3.44, 34.071], ["Ni", 5.312, 1.552, 34.071], ["Si", 3.133, 1.552, 34.86], ["Si", 3.133, 5.328, 34.86], ["Si", -0.137, 3.44, 34.86], ["Si", -2.187, 3.778, 17.313], ["Si", 1.083, 1.889, 17.313], ["Si", 4.35, 0.001, 17.316], ["Ni", 3.262, 1.889, 16.6], ["Ni", 6.531, 0.002, 16.603], ["Ni", -0.008, 3.777, 16.6], ["Si", 5.441, 1.889, 15.886], ["Si", 2.171, 0.002, 15.887], ["Si", 2.171, 3.777, 15.887], ["Si", -0.006, 0.002, 14.318], ["Si", -0.006, 3.777, 14.317], ["Si", 3.264, 1.89, 14.316], ["Ni", 2.175, 3.778, 13.523], ["Ni", -1.095, 1.89, 13.522], ["Ni", 2.175, 0.002, 13.524], ["Si", -2.185, 3.778, 12.737], ["Si", 1.085, 1.89, 12.737], ["Si", 4.355, 0.002, 12.737], ["C", 1.53, 4.722, 20.683], ["C", 3.865, 3.914, 20.688], ["C", -0.338, 3.105, 20.682], ["C", 1.997, 2.296, 20.68], ["C", 4.333, 1.488, 20.675], ["C", 0.127, 0.677, 20.681], ["C", -0.806, 5.532, 20.669], ["C", 1.063, 3.374, 20.684], ["C", 3.399, 2.565, 20.685], ["C", -0.806, 1.757, 20.677], ["C", 1.53, 0.946, 20.673], ["C", 3.865, 0.139, 20.671], ["C", 2.931, 4.993, 20.689], ["C", -1.271, 4.185, 20.679], ["Si", 0.961, 5.324, 24.046], ["Si", 4.228, 3.438, 24.045], ["Si", 0.961, 1.549, 24.047], ["Ni", -1.219, 5.325, 24.758], ["Ni", 2.05, 3.437, 24.762], ["Ni", 5.32, 1.55, 24.756], ["Si", 3.141, 1.549, 25.473], ["Si", 3.141, 5.326, 25.473], ["Si", -0.13, 3.437, 25.474], ["Si", 2.048, 3.437, 27.044], ["Si", 5.318, 1.55, 27.041], ["Si", -1.221, 5.325, 27.043], ["Ni", -0.133, 3.437, 27.838], ["Ni", 3.137, 1.549, 27.837], ["Ni", 3.137, 5.326, 27.836], ["Si", 0.957, 5.325, 28.623], ["Si", 4.227, 3.437, 28.623], ["Si", 0.957, 1.549, 28.623]]}, "run_times": ["r²SCAN+rVV10 relaxation of a bulk crystal, in our DFT code (3 atoms): 20 s on 16 vCPUs (Intel Xeon).", "r²SCAN+rVV10 relaxation of a bulk crystal, in our DFT code (4 atoms): 9 s on 8 vCPUs (AMD EPYC).", "r²SCAN+rVV10 relaxation of the bulk crystals on their common plane lattice, in our DFT code (3 atoms): 31 s on 16 vCPUs (AMD EPYC).", "search for the stack's forms with the learned potentials PET-MAD-XS and PET-MAD, 2 runs (86 atoms): 1,000 to 1,361 s each on 16 vCPUs (AMD EPYC).", "r²SCAN+rVV10 relaxation of the stack, in our DFT code, 3 runs (86 atoms): 1,440 to 2,858 s each on 16 vCPUs (AMD EPYC, Intel Xeon).", "r²SCAN+rVV10 single point, in our DFT code, 4 runs (36 to 86 atoms): 396 to 832 s each on 16 vCPUs (AMD EPYC, Intel Xeon).", "r²SCAN+rVV10 relaxation of one of the parted halves, in our DFT code, 2 runs (36 to 50 atoms): 72 to 1,036 s each on 16 vCPUs (Intel Xeon).", "rev-vdW-DF2 relaxation of a bulk crystal, in our DFT code (3 atoms): 8 s on 16 vCPUs (AMD EPYC).", "rev-vdW-DF2 single point, in our DFT code, 3 runs (36 to 86 atoms): 326 to 461 s each on 16 vCPUs (AMD EPYC, Intel Xeon).", "vdW-DF-cx relaxation of a bulk crystal, in our DFT code (3 atoms): 21 s on 16 vCPUs (Intel Xeon).", "vdW-DF-cx single point, in our DFT code, 3 runs (36 to 86 atoms): 121 to 294 s each on 16 vCPUs (AMD EPYC, Intel Xeon).", "r²SCAN transmission in our DFT code, 4 runs (134 atoms): 354 to 4,067 s each on 32 vCPUs (AMD EPYC, AMD EPYC 9755, Intel Xeon).", "PBEsol transmission in our DFT code, 2 runs (134 atoms): 372 to 5,548 s each on 32 vCPUs (Intel Xeon).", "LAK transmission in our DFT code, 2 runs (134 atoms): 1,208 to 6,032 s each on 32 vCPUs (AMD EPYC, Intel Xeon)."]}